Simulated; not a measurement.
{"formula": "BaAg3Au2", "space_group": "P6/mmm", "property": "orbital make-up of the electronic states", "method": {"name": "r²SCAN, with Löwdin's projections of the states", "program": "our DFT code", "known_error": "In our tests on 61 crystals, our DFT code and VASP agreed within 0.05 eV on a centre and 1 point on a share nine times in ten, but another choice of orbitals often changes a share by 10 to 60% of itself, and typically moves a centre by 0.1 eV, or by 0.3 for an early metal's d and 0.7 for a metal's p."}, "notes": ["Our DFT code projects the states on free atoms' orbitals, made orthogonal by Löwdin's method, and our own script averages over energy, so counts and shares are approximate.", "A shell's centre is the mean energy of the middle 80% of its filled states, over all its element's atoms, and its marks are the means around their 10% and 90% points. Its count includes its share of the bonds, so a formally empty shell has one too.", "Energies are from the Fermi level, and states are counted down to −12 eV, or −17 for Ba 5p. A shell may have gaps between its marks, so its centre is a mean and needn't be a level. Weight in a distant band can pull a mark far out, and the centre too.", "Densities of states are of both spins, and are converged to about 5%, except beside narrow peaks and in dips. Those at the Fermi level are averaged over about 0.1 eV, so beside a steep edge they take in its tail.", "The empty d shell of Ba is projected on for the shares, and not for the counts.", "The d shell of Ba is wide enough to take in part of the neighbours' states, so its weight at the Fermi level can be too high.", "These states are calculated without spin–orbit coupling, which would split Au 5d and Ba 5p."], "caution": "Some of these results are doubtful; see the notes after them.", "values": {"filled_shells": {"Ba 5p": {"electrons_per_atom": 6.0, "centre_eV": -14.02, "lower_mark_eV": -14.1, "upper_mark_eV": -13.7}, "Ag 4d": {"electrons_per_atom": 9.9, "centre_eV": -4.89, "lower_mark_eV": -6.1, "upper_mark_eV": -3.5}, "Au 5d": {"electrons_per_atom": 9.8, "centre_eV": -4.47, "lower_mark_eV": -6.0, "upper_mark_eV": -3.3}}, "states_at_the_fermi_level_per_eV_per_atom": 0.49, "mean_states_per_eV_per_atom_in_ranges_from_the_fermi_level": {"−1.5 to 0 eV": 0.25, "−0.3 to 0 eV": 0.35, "0 to 0.3 eV": 0.45, "0 to 1.5 eV": 0.47}, "shares_at_the_fermi_level_percent": {"Ba 5d": 34, "Ag 4d": 8, "Au 5d": 4, "the rest": 53}, "states_at_the_fermi_level_per_eV_per_atom_of_its_element": {"Ba 5d": 1.01, "Ag 4d": 0.081, "Au 5d": 0.062}}, "structure": {"cell": {"a": 5.822, "c": 4.598}, "sites": [["Ba", "1a", 0, 0, 0], ["Ag", "3g", 0.5, 0, 0.5], ["Au", "2c", "1/3", "2/3", 0]], "relaxed_in": "r²SCAN", "starting_structure": "a calculated one from the Open Quantum Materials Database"}, "ground_state": {"method": "r²SCAN", "program": "our DFT code", "energy_above_hull_meV_per_atom": 55, "magnetic_order": "none"}, "notes_on_the_results": {"notes": ["Within 1.5 eV of the Fermi level the density of states, per eV and atom and averaged over about 0.1 eV, is highest (0.53) at +1.45 eV. Within 1.5 eV of the Fermi level it is lowest (0.19) at the lower end of that range.", "The rest of the states lies in shells that aren't named, such as most elements' outer s, or in no orbital, as between the atoms. At the Fermi level it is so large that the named shells are a poor description. Most metals' empty p shells aren't projected on, so their neighbours' counts and shares take in part of that weight."]}, "run_times": {"this_property": ["Our DFT code, r²SCAN single point with density of states, 2 runs (6 atoms, 392 k-points, 2,366-point k-mesh for the density of states): 26 to 30 s each on 4 vCPUs.", "Of these, the runs added for the analysis of the shells (methods run: r²SCAN) used 2.0 vCPU-minutes.", "Of these, the runs added for the analysis of the Fermi level (methods run: r²SCAN) used 1.7 vCPU-minutes.", "A calculation may also rest on runs that weren't added for it."]}}